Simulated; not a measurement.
{"formula": "C10H16BrCuN4S2", "space_group": "C2/c", "property": "effective masses", "method": {"name": "r²SCAN+rVV10 without spin–orbit coupling or phonons, as the bare bands' conductivity masses, averaged over each edge's carriers at 300 K", "program": "The DFT code and BoltzTraP2 26.3.1"}, "notes": ["A carrier's mass is the harmonic mean over directions.", "The distance to the next band is the least at one k-point, among the states within 0.1 eV of the edge.", "Values are capped at 50 mₑ. A heavier mass is only rough, and the interpolation's noise can make it far too light.", "Coordinates of k are in the reciprocal axes of the conventional cell.", "The remaining notes are on the crystal's structure and ground state.", "r²SCAN binds monovalent Cu in halides too weakly against divalent Cu and the metal, by 0.3 to 0.5 eV for each Cu atom in our tests against measurement. So it makes the real CuCl, CuBr and CuI unstable, and halides with less Cu too stable.", "r²SCAN+rVV10 puts Cu's and Ag's filled d levels too high, so such a compound's gap is typically 0.6 to 1.1 eV too narrow, and can close."], "caution": "Some of these results are doubtful; see the notes after them.", "structure": {"cell": {"a": 10.157, "b": 9.553, "c": 15.527, "beta": 101.83}, "sites": [["N", "8f", 0.0696, 0.1869, 0.0023], ["N", "8f", 0.2282, 0.1425, 0.1152], ["H", "8f", 0.0248, 0.3611, 0.5662], ["H", "8f", 0.0674, 0.1934, 0.6159], ["H", "8f", 0.1052, 0.4263, 0.7962], ["H", "8f", 0.1182, 0.0299, 0.9147], ["H", "8f", 0.1323, 0.2465, 0.5229], ["H", "8f", 0.1422, 0.2435, 0.788], ["H", "8f", 0.178, 0.4723, 0.4392], ["H", "8f", 0.2414, 0.3736, 0.7481], ["Cu", "4e", 0, 0.2583, 0.25], ["C", "8f", 0.0457, 0.2515, 0.5543], ["C", "8f", 0.1219, 0.2277, 0.086], ["C", "8f", 0.143, 0.0765, 0.9794], ["C", "8f", 0.1844, 0.3488, 0.7985], ["C", "8f", 0.242, 0.0487, 0.0503], ["S", "8f", 0.0677, 0.3629, 0.1416], ["Br", "4e", 0, 1.0079, 0.25]], "relaxed_in": "r²SCAN+rVV10", "starting_structure": "a measured one from the Crystallography Open Database"}, "values": {"electron_mass_mₑ": 1.9, "electron_masses_by_direction_mₑ": {"along [10−1]": 0.7, "along b": 7.5, "at 25° from [101]": 26}, "electron_density_of_states_mass_mₑ": 4.6, "effective_density_of_conduction_states_at_300_K_per_cm3": 2.5e+20, "conduction_bottom_at": "near k = (0.26, 0, 0.24)", "distance_to_the_next_conduction_band_eV": 0.08, "hole_mass_mₑ": 15, "hole_masses_by_direction_mₑ": {"along [10−1]": 5.7, "at 25° from [101]": "over 50", "along b": "over 50"}, "hole_density_of_states_mass_mₑ": 16, "effective_density_of_valence_states_at_300_K_per_cm3": 1.6e+21, "valence_top_at": "near k = (0, 0.47, 0)", "distance_to_the_next_valence_band_eV": 0.0}, "ground_state": {"method": "r²SCAN+rVV10", "program": "dft", "energy_above_hull_meV_per_atom": 185, "magnetic_order": "none"}, "notes_on_the_results": {"notes": ["The conduction band comes within 0.02 eV of its bottom at Γ too.", "The valence band comes within 0.02 eV of its top at Γ too.", "Holes, whose edge lies at a point near k = (0, 0.47, 0): 5.71 mₑ along [10−1], 81 at 25° from [101] and 110 along b, with a harmonic mean of 15.3. Their band comes within 0.02 eV of that edge at Γ, where the gap counts as direct. Their density-of-states mass, with all bands and valleys, is 15.8 mₑ. At the edge's own wavevector, the next band lies 0.11 eV lower. Among the states within 0.1 eV of the edge, that vertical distance falls to zero."], "on_the_method": {"known_error": "We have no test on crystals of molecules or on bands as narrow as its holes', whose masses depend strongly on the functional, and whose real carriers often hop as small polarons."}}, "run_times": {"this_property": ["r²SCAN+rVV10 single point with band energies, 7 runs (68 atoms, 16 k-points): from 6 s (bands at 2 k-points) to 68 s (bands at 320 k-points) on 16 vCPUs, summing to 5.4 min.", "BoltzTraP2, band interpolation and Boltzmann transport (68 atoms, 11 bands, 620 irreducible k-points): 15 s on 4 vCPUs (AMD EPYC).", "Together these used 87 vCPU-minutes."]}}